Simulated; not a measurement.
{"compound": "Ru(C6H8)(C6H6)", "formula": "C12H14Ru", "g_per_mol": 259.3, "ligands_with_charges_guessed_from_their_bond_lengths": {"C6H8": "C1=CCCC=C1, bound by 4 C", "C6H6": "c1ccccc1, bound by 6 C"}, "crystal": "The start is a measured structure (at 100 K, Jipa et al., 2011, doi:10.1039/c0jm02652b; COD 7205561). As it's used here, it's in P2_12_12_1 and is made of molecules, with 4 C12H14Ru in a primitive cell.", "method": "Plane-wave PAW DFT in VASP 6.6.1, at 520 eV, without spin–orbit coupling. rev-vdW-DF2 relaxed the crystal, with its cell and in its starting symmetry unless a mode at Γ proved clearly unstable, and the free molecule. r²SCAN-D4, r²SCAN+rVV10 and, in all but the dearest crystals, PBE0-D4 are single points on those structures. The compound is taken to stay this crystal and to evaporate whole: melting, other crystal forms, the loss of a ligand and decomposition weren't calculated, so a value doesn't show that it can be sublimed. Each molecule is in a cube that keeps it over 9 Å from its images, with a dipole correction. The crystal's k-mesh is 3×2×1 for its energies, in a primitive cell of 5.9×7.9×19.8 Å, and repeats over at least 10.5 Å for its relaxation. PBE0's exact exchange is cut off at 7 Å in both phases. No larger or smaller molecule was tried in the vapour. Every method shares rev-vdW-DF2's harmonic vibrations. The crystal has no thermal expansion or disorder, which overstates the entropy of sublimation and the pressure. The gas is ideal, with one conformer and any mirror image. Above its melting point the real pressure is the liquid's, which is lower. The vibrations come from finite differences, of 0.007 Å in the gas and 0.015 Å in the crystal, in a cell of 432 atoms at one k-point, with Phonopy and no dipole–dipole correction. Imaginary modes count as real, and none as under 8 cm⁻¹. By our own approximation, each group that can turn has a weak further spring, so that its entropy tends to a free rotor's and doesn't grow without limit.", "known_errors": ["In a check against measurements, rev-vdW-DF2 met our marks for enthalpies and temperatures, but missed our mark for changes between like compounds. They're mostly halides, carbonyls, cyclopentadienyls and β-diketonates, with no amide or alkoxide. Some vibrations, single points and gases' shapes were redone after its first scores.", "On 69 measured crystals the enthalpy's mean error was 13% in rev-vdW-DF2, 13% in r²SCAN-D4, 19% in r²SCAN+rVV10 and 11% in PBE0-D4, with biases of +8%, +3%, +17% and +3%. Part of that is the measurements', as two of one compound differ by 13% on average, in the 39 that have several. In rev-vdW-DF2 the change between 92 like pairs was off by 14 kJ/mol (81% of its mean size), with the right sign in 40 of the 53 changes of 10 kJ/mol or more.", "On 29, the kelvins at which a measured pressure is reached were off by 8%, 12%, 8% and 12%, in that order of methods, and the pressures by a mean 1.0, 1.6, 1.0 and 1.7 powers of ten. For the 16 metal-organics, hypothetical packings included, log10 of the calculated pressure over the measured one averaged +1.2, +1.9, +0.1 and +2.4, and 9 M(acac)3's entropies of sublimation were 12 to 20% too high, which r²SCAN+rVV10's high enthalpies offset.", "Hypothetical packings were off by 24% in 25 enthalpies and 15% in 6 temperatures, in rev-vdW-DF2. The worst temperature, ZrBr4's, was off by -44%.", "A second DFT program, our DFT code, repeated 44 early crystals' static energies on the same structures. It differed by a mean 1.5% in r²SCAN+rVV10, but was always lower in rev-vdW-DF2: by 4 to 7% for compounds with carbon, and by up to 18% for halides.", "In small crystals, 680 eV (six tested) or finer grids (five) moved the static energies by 0.6% at most. Another 3 Å on the least vacuum and the mesh's least repeat (eleven) moved them by up to 0.3%, or 2% in SbI3. A larger cell for the vibrations moved six crystals' entropies by up to 1.6%, and their lowest optical modes by up to 7%, but in 39 whose first cell had forces of over 0.04 eV/Å it moved the entropy by up to 6%, and in 17 of those a low mode by 10 to 58%. ", "For a random 30 early molecules of over 35 atoms, a longer search of the gas's shapes, from another seed, gained at most 0.6 kJ/mol (0.3% of the static energy). "], "spin": {"net_unpaired_electrons": "0", "about": "No other spin of the crystal's own molecule was calculated."}, "sublimation": [{"change": "Ru(C6H8)(C6H6), crystal → Ru(C6H8)(C6H6), gas", "static_energy_kJ_per_mol": {"rev-vdW-DF2": 100.9, "r²SCAN-D4": 92.0, "r²SCAN+rVV10": 107.2, "PBE0-D4": 89.0, "range": "18.2 kJ/mol, 19% of their mean size"}, "enthalpy_at_298_K_kJ_per_mol": {"rev-vdW-DF2": 94.9, "r²SCAN-D4": 86.0, "r²SCAN+rVV10": 101.2, "PBE0-D4": 83.0, "range": "18.2 kJ/mol, 20% of their mean size"}, "entropy_at_298_K_and_1_bar_J_per_mol_K": 207, "zero_point_change_kJ_per_mol": -3.6}], "vapour_pressure_over_the_crystal": {"°C": [25, 50, 100, 150], "log10_Pa": {"r²SCAN-D4": [1.9, 3.8, 5.2], "r²SCAN+rVV10": [-1.9, 1.6, 3.3], "PBE0-D4": [1.3, 2.4, 4.2, 5.5]}, "K_at_which_it_is_133_Pa_(1_Torr)": {"rev-vdW-DF2": 362, "r²SCAN-D4": 328, "r²SCAN+rVV10": 387, "PBE0-D4": 316, "range": "71 K, 20% of their mean size"}}, "parts_of_the_first_static_energy_kJ_per_mol": {"parting_the_rigid_molecules_in_rev-vdW-DF2": 101.6, "their_relaxing_in_the_gas_in_rev-vdW-DF2": -0.7, "the_D4_term_of_r²SCAN-D4": 58.3, "the_D4_term_of_PBE0-D4": 97.9}, "in_rev-vdW-DF2": {"mean_bonds_Å": {"measured": {"Ru–C": 2.2}, "relaxed_crystal": {"Ru–C": 2.204}, "gas": {"Ru–C": 2.197}}, "crystal": {"density_g_per_cm3": 1.864, "short_contacts_between_molecules_Å": {"H···H": 2.09, "C···H": 2.73, "C···C": 3.56, "Ru···C": 4.25}, "lowest_optical_modes_at_Γ_cm-1": "25 26 31 34 38 44 47 49 51 53 59 65", "space_group": "P2_12_12_1", "hall_symbol": "P 2ac 2ab", "cell_Å_and_degrees": [5.899, 7.927, 19.76, 90.0, 90.0, 90.0], "fractional_sites": "Ru 0.7585 0.6327 0.1328; C 0.5899 0.3281 0.0502; C 0.6329 0.4674 0.9976; C 0.7201 0.3642 0.1150; C 0.8041 0.5935 0.0248; C 0.9552 0.4119 0.1115; C 0.0008 0.5373 0.0614; C 0.8332 0.9001 0.1658; C 0.8822 0.7866 0.2198; C 0.6192 0.8928 0.1332; C 0.7104 0.6755 0.2441; C 0.4468 0.7800 0.1564; C 0.4949 0.6714 0.2118; H 0.6395 0.2035 0.0295; H 0.4076 0.3190 0.0620; H 0.6938 0.4125 0.9492; H 0.4741 0.5343 0.9852; H 0.6687 0.2879 0.1588; H 0.8288 0.7062 0.9935; H 0.0873 0.3683 0.1462; H 0.1697 0.5925 0.0559; H 0.9628 0.9864 0.1467; H 0.0493 0.7880 0.2437; H 0.5869 0.9718 0.0890; H 0.7458 0.5878 0.2854; H 0.2819 0.7747 0.1314; H 0.3685 0.5792 0.2282"}, "gas": {"Ru(C6H8)(C6H6)": {"search": "The learned potential OrbMol-v2 relaxed 16 shaken starts, with any groups turned, and no other isomer tried. DFT relaxed the shape that it has in the crystal's start, and the potential's lowest. They ended within 0.3 kJ/mol. One ring was then turned halfway to its next atom and it was relaxed again, which gained under 0.3 kJ/mol, if anything.", "ligand_atoms_at_bonding_distance": "Ru has 10 C", "dipole_D": 1.39, "symmetry_within_0.3_Å": {"symmetry_number": 1}, "lowest_modes_cm-1": "14 101 104 141 228 306 352 362 377 384 420 423", "structure_Å": "Ru 0.043 -0.168 0.078; C -1.155 1.632 -2.107; C 0.323 2.054 -2.025; C -1.333 0.230 -1.547; C 1.155 0.938 -1.414; C -0.412 -0.815 -1.908; C 0.961 -0.424 -1.835; C 1.427 -0.720 1.757; C 0.483 -1.768 1.553; C 0.971 0.613 1.935; C -0.912 -1.492 1.627; C -0.422 0.912 1.960; C -1.355 -0.155 1.796; H -1.518 1.668 -3.153; H -1.790 2.330 -1.537; H 0.717 2.312 -3.028; H 0.433 2.962 -1.409; H -2.376 -0.077 -1.400; H 2.184 1.220 -1.156; H -0.708 -1.846 -2.117; H 1.773 -1.140 -1.986; H 2.497 -0.927 1.704; H 0.830 -2.788 1.375; H 1.697 1.424 2.010; H -1.639 -2.292 1.475; H -0.767 1.938 2.083; H -2.423 0.066 1.765"}}}, "doubts": ["Some of these results are doubtful; see the notes after them."], "notes_on_the_results": {"doubts": ["Free Ru(C6H8)(C6H6) has 1 mode under 15 cm⁻¹ in size. Unless it's only a group's turning, such a mode swings too far in the harmonic model, and each may overstate the pressure two to four times."]}, "run_times": ["r²SCAN single point on a molecule, to choose its spin, in VASP (27 atoms): 45 s on 16 vCPUs (Intel Xeon).", "rev-vdW-DF2 relaxation of a crystal and its cell in VASP (108 atoms): 830 s on 16 vCPUs (AMD EPYC).", "rev-vdW-DF2 force constants of a crystal by finite differences in VASP, 21 runs (432 atoms): 2,308 to 23,764 s each on 32 vCPUs (AMD EPYC, Intel Xeon).", "phonons and free energies from the force constants, in Phonopy (108 atoms): 4 s on 4 vCPUs (AMD EPYC).", "single points on a crystal, up to r²SCAN+rVV10, in VASP (108 atoms): 512 s on 16 vCPUs (AMD EPYC).", "single points on a crystal, up to PBE0, in VASP (108 atoms): 2,267 s on 16 vCPUs (AMD EPYC).", "rev-vdW-DF2 single point on a molecule in its crystal's shape, in VASP (27 atoms): 113 s on 16 vCPUs (AMD EPYC).", "a search of a molecule's shapes, with the learned potential OrbMol-v2 (27 atoms): 66 s on 8 vCPUs (AMD EPYC).", "rev-vdW-DF2 relaxation of a molecule in VASP, 3 runs (27 atoms): 732 to 867 s each on 16 vCPUs (AMD EPYC).", "rev-vdW-DF2 force constants of a molecule by finite differences in VASP, 3 runs (27 atoms): 1,509 to 1,981 s each on 16 vCPUs (AMD EPYC, Intel Xeon).", "single points on a molecule, up to r²SCAN+rVV10, in VASP (27 atoms): 264 s on 16 vCPUs (AMD EPYC).", "single points on a molecule, up to PBE0, in VASP (27 atoms): 106 s on 16 vCPUs (AMD EPYC)."]}